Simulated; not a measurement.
{"formula": "Cu3Ag", "space_group": "Pm-3m", "property": "surface energy and work function", "of": {"face": "(1 1 0)", "termination": "half a plane of Cu, with CuAg at 1.32 Å beneath it as cut"}, "method": {"name": "r²SCAN on a slab", "program": "dft", "known_error": "In our r²SCAN tests, work functions were 0.2 eV too low on average and up to 0.7 (37 faces of 16 crystals), and five elements' mean surface energies within 21% of measurement; compounds' are untested."}, "notes": ["The surface stress is rough: in our test on one face of a metal, it went from 0.8 to 1.9 N/m with the mesh and the thickness.", "The cut leaves half of one plane on each side, and a face that ends in a whole plane can have very different values.", "The cut breaks 30.6 Cu–Ag (2.64 Å) and 30.6 Cu–Cu (2.64 Å) bonds per nm², for the two new faces together.", "The slab is bare and stoichiometric. A learned potential (PET-OMat) chose its cut and starting positions, from which r²SCAN relaxed it. A reconstruction may have been missed, and no other thickness was tried."], "caution": "The crystal's structure or ground state is in some doubt; see the notes after the results.", "values": {"surface_energy_J_per_m2": 1.46, "work_function_eV": 4.45, "tensile_surface_stress_averaged_over_directions_N_per_m": 1.6, "outer_atoms_move_out_from_slab_middle_A": {"Cu": -0.28}}, "structure": {"cell": {"a": 3.727}, "sites": [["Cu", "3c", 0, 0.5, 0.5], ["Ag", "1a", 0, 0, 0]], "relaxed_in": "r²SCAN", "starting_structure": "an ordered model of a disordered alloy, made by putting other elements into a structure from the Materials Project or the Crystallography Open Database and relaxing it with the learned potential PET-OMat", "slab": {"atoms": 48, "thickness_A": 15.8, "surface_cell": {"a": 5.27, "b": 7.45, "gamma": 90.0}}}, "ground_state": {"method": "r²SCAN", "program": "dft", "energy_above_hull_meV_per_atom": 101, "magnetic_order": "none"}, "notes_on_the_results": {"notes": ["Another cut of this face gives 1.49 J/m², as the mean of its two sides.", "The remaining notes are on the crystal's structure and ground state.", "Another structure of this formula, one from OQMD in space group P4/nmm, lies 43 meV per atom below the crystal."]}, "run_times": {"this_property": ["The learned potential PET-OMat, first guess at the structure, which DFT may not use (4 atoms): 8 s on 4 vCPUs (Intel Xeon).", "The learned potential PET-OMat, screening and relaxations of candidate slabs, 3 runs (at most 112 atoms): from 19 s (1 face) to 69 s (8 faces) on 16 vCPUs (AMD EPYC), summing to 2.1 min.", "r²SCAN relaxation in a fixed cell, 4 runs (cell with vacuum): from 14 s (16 atoms, 100 k-points, 5 steps) to 51 s (48 atoms, 35 k-points, 4 steps) on 16 vCPUs (AMD EPYC), summing to 1.9 min.", "r²SCAN single point, 3 runs (cell with vacuum): from 15 s (28 atoms, 121 k-points) to 90 s (48 atoms, 88 k-points) on 16 vCPUs (AMD EPYC), summing to 2.4 min.", "r²SCAN single point, 5 runs: from 12 s (4 atoms, 4,050 k-points) to 59 s (8 atoms, 2,200 k-points) on 4 vCPUs (AMD EPYC), summing to 2.9 min.", "Together these used 1.9 vCPU-hours.", "These runs were for 4 cuts of its faces together."]}}